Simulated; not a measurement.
{"formula": "Rb2KYF6", "space_group": "P2_1/c", "property": "infrared spectrum", "method": {"name": "r²SCAN, from the harmonic vibrations at Γ and the Born charges", "program": "dft", "known_error": "In our tests of r²SCAN on 200 measured infrared and Raman lines of 41 crystals, half of the frequencies were within 1.6% and nine in ten within 7%, soft ones worst, but no intensity was compared with a measurement."}, "notes": ["By symmetry, the optical modes are 12Ag + 12Bg, seen in Raman spectra alone; and 17Au + 16Bu, seen in infrared spectra alone.", "Only a few kinds of bond are examined in naming a mode's motion, so it may also stretch others.", "The lines are at their harmonic, transverse frequencies. Stability away from Γ wasn't calculated. Intensities are areas, averaged over directions and for a mole of the formula as it's written. A relative one has the largest as 100, and is null where symmetry forbids the line. Brackets give the direction of the field that is absorbed. Only the main shares of the kinetic energy are given.", "The remaining notes are on the crystal's structure and ground state.", "The gap of a halide in r²SCAN is typically 25 to 35% too narrow, by our tests."], "caution": "Some of these results are doubtful; see the notes after them.", "values": {"infrared_active_lines": 33, "strongest_line_cm-1": 388, "its_intensity_km_per_mol": 372, "total_intensity_km_per_mol": 1927, "highest_polar_longitudinal_frequency_cm-1": 461, "lines": [{"frequency_cm-1": 39, "symmetry": "Au (∥ b)", "relative_intensity": 0, "raman_active": false, "kinetic_energy": "Rb 47%, F 31%, Y 20%"}, {"frequency_cm-1": 52, "symmetry": "Ag", "relative_intensity": null, "raman_active": true, "kinetic_energy": "F 71%, Rb 29%", "motion": "turns YF₆ groups"}, {"frequency_cm-1": 52, "symmetry": "Bu (⊥ b)", "relative_intensity": 7, "raman_active": false, "kinetic_energy": "F 42%, Rb 28%, Y 28%", "motion": "shifts YF₆ groups"}, {"frequency_cm-1": 54, "symmetry": "Bg", "relative_intensity": null, "raman_active": true, "kinetic_energy": "Rb 50%, F 50%"}, {"frequency_cm-1": 55, "symmetry": "Ag", "relative_intensity": null, "raman_active": true, "kinetic_energy": "Rb 71%, F 29%"}, {"frequency_cm-1": 60, "symmetry": "Au (∥ b)", "relative_intensity": 1, "raman_active": false, "kinetic_energy": "Rb 82%"}, {"frequency_cm-1": 67, "symmetry": "Ag", "relative_intensity": null, "raman_active": true, "kinetic_energy": "Rb 92%"}, {"frequency_cm-1": 68, "symmetry": "Bu (⊥ b)", "relative_intensity": 8, "raman_active": false, "kinetic_energy": "Rb 68%, F 24%"}, {"frequency_cm-1": 72, "symmetry": "Bg", "relative_intensity": null, "raman_active": true, "kinetic_energy": "Rb 88%"}, {"frequency_cm-1": 77, "symmetry": "Au (∥ b)", "relative_intensity": 0, "raman_active": false, "kinetic_energy": "F 32%, Y 32%, Rb 19%", "motion": "shifts YF₆ groups"}, {"frequency_cm-1": 77, "symmetry": "Bg", "relative_intensity": null, "raman_active": true, "kinetic_energy": "F 69%, Rb 31%", "motion": "turns YF₆ groups"}, {"frequency_cm-1": 82, "symmetry": "Bg", "relative_intensity": null, "raman_active": true, "kinetic_energy": "Rb 53%, F 47%"}, {"frequency_cm-1": 83, "symmetry": "Au (∥ b)", "relative_intensity": 1, "raman_active": false, "kinetic_energy": "F 38%, Rb 28%, Y 21%"}, {"frequency_cm-1": 83, "symmetry": "Bu (⊥ b)", "relative_intensity": 7, "raman_active": false, "kinetic_energy": "Rb 35%, Y 23%, K 21%"}, {"frequency_cm-1": 85, "symmetry": "Bu (⊥ b)", "relative_intensity": 16, "raman_active": false, "kinetic_energy": "F 52%, Rb 36%"}, {"frequency_cm-1": 98, "symmetry": "Bg", "relative_intensity": null, "raman_active": true, "kinetic_energy": "Rb 51%, F 49%"}, {"frequency_cm-1": 98, "symmetry": "Au (∥ b)", "relative_intensity": 12, "raman_active": false, "kinetic_energy": "Rb 50%, F 26%"}, {"frequency_cm-1": 100, "symmetry": "Ag", "relative_intensity": null, "raman_active": true, "kinetic_energy": "Rb 72%, F 28%"}, {"frequency_cm-1": 103, "symmetry": "Au (∥ b)", "relative_intensity": 2, "raman_active": false, "kinetic_energy": "F 75%", "motion": "bends YF₆ groups"}, {"frequency_cm-1": 105, "symmetry": "Ag", "relative_intensity": null, "raman_active": true, "kinetic_energy": "F 77%, Rb 23%", "motion": "turns YF₆ groups"}, {"frequency_cm-1": 117, "symmetry": "Au (∥ b)", "relative_intensity": 3, "raman_active": false, "kinetic_energy": "F 43%, K 38%"}, {"frequency_cm-1": 119, "symmetry": "Bu (⊥ b)", "relative_intensity": 3, "raman_active": false, "kinetic_energy": "F 65%, K 18%", "motion": "bends YF₆ groups"}, {"frequency_cm-1": 126, "symmetry": "Au (∥ b)", "relative_intensity": 0, "raman_active": false, "kinetic_energy": "F 86%", "motion": "bends YF₆ groups"}, {"frequency_cm-1": 129, "symmetry": "Bu (⊥ b)", "relative_intensity": 3, "raman_active": false, "kinetic_energy": "F 57%, K 26%, Rb 15%"}, {"frequency_cm-1": 132, "symmetry": "Ag", "relative_intensity": null, "raman_active": true, "kinetic_energy": "F 90%", "motion": "turns YF₆ groups"}, {"frequency_cm-1": 133, "symmetry": "Bg", "relative_intensity": null, "raman_active": true, "kinetic_energy": "F 78%, Rb 22%", "motion": "turns YF₆ groups"}, {"frequency_cm-1": 138, "symmetry": "Bu (⊥ b)", "relative_intensity": 7, "raman_active": false, "kinetic_energy": "F 56%, K 22%", "motion": "bends YF₆ groups"}, {"frequency_cm-1": 151, "symmetry": "Au (∥ b)", "relative_intensity": 0, "raman_active": false, "kinetic_energy": "K 46%, F 44%"}, {"frequency_cm-1": 152, "symmetry": "Bu (⊥ b)", "relative_intensity": 16, "raman_active": false, "kinetic_energy": "F 43%, K 42%"}, {"frequency_cm-1": 158, "symmetry": "Bu (⊥ b)", "relative_intensity": 22, "raman_active": false, "kinetic_energy": "K 50%, F 36%"}, {"frequency_cm-1": 158, "symmetry": "Au (∥ b)", "relative_intensity": 8, "raman_active": false, "kinetic_energy": "K 44%, F 39%"}, {"frequency_cm-1": 167, "symmetry": "Au (∥ b)", "relative_intensity": 27, "raman_active": false, "kinetic_energy": "F 71%, K 26%", "motion": "bends YF₆ groups"}, {"frequency_cm-1": 176, "symmetry": "Ag", "relative_intensity": null, "raman_active": true, "kinetic_energy": "F 98%", "motion": "bends YF₆ groups"}, {"frequency_cm-1": 179, "symmetry": "Bu (⊥ b)", "relative_intensity": 10, "raman_active": false, "kinetic_energy": "F 78%, K 20%", "motion": "bends YF₆ groups"}, {"frequency_cm-1": 188, "symmetry": "Au (∥ b)", "relative_intensity": 11, "raman_active": false, "kinetic_energy": "F 44%, Y 34%, K 23%", "motion": "bends YF₆ groups"}, {"frequency_cm-1": 197, "symmetry": "Bg", "relative_intensity": null, "raman_active": true, "kinetic_energy": "F 96%", "motion": "bends YF₆ groups"}, {"frequency_cm-1": 199, "symmetry": "Bu (⊥ b)", "relative_intensity": 16, "raman_active": false, "kinetic_energy": "F 50%, Y 26%, K 24%", "motion": "bends YF₆ groups"}, {"frequency_cm-1": 203, "symmetry": "Ag", "relative_intensity": null, "raman_active": true, "kinetic_energy": "F 100%", "motion": "bends YF₆ groups"}, {"frequency_cm-1": 204, "symmetry": "Bu (⊥ b)", "relative_intensity": 23, "raman_active": false, "kinetic_energy": "F 51%, Y 28%, K 21%", "motion": "bends YF₆ groups"}, {"frequency_cm-1": 204, "symmetry": "Bg", "relative_intensity": null, "raman_active": true, "kinetic_energy": "F 99%", "motion": "bends YF₆ groups"}, {"frequency_cm-1": 206, "symmetry": "Ag", "relative_intensity": null, "raman_active": true, "kinetic_energy": "F 100%", "motion": "bends YF₆ groups"}, {"frequency_cm-1": 209, "symmetry": "Bu (⊥ b)", "relative_intensity": 2, "raman_active": false, "kinetic_energy": "F 48%, Y 24%, K 23%", "motion": "bends YF₆ groups"}, {"frequency_cm-1": 215, "symmetry": "Au (∥ b)", "relative_intensity": 0, "raman_active": false, "kinetic_energy": "F 51%, K 24%, Y 23%", "motion": "bends YF₆ groups"}, {"frequency_cm-1": 228, "symmetry": "Bg", "relative_intensity": null, "raman_active": true, "kinetic_energy": "F 100%", "motion": "bends YF₆ groups"}, {"frequency_cm-1": 245, "symmetry": "Au (∥ b)", "relative_intensity": 0, "raman_active": false, "kinetic_energy": "F 67%, K 22%", "motion": "bends YF₆ groups"}, {"frequency_cm-1": 369, "symmetry": "Ag", "relative_intensity": null, "raman_active": true, "kinetic_energy": "F 100%", "motion": "stretches Y–F antisymmetrically"}, {"frequency_cm-1": 372, "symmetry": "Bg", "relative_intensity": null, "raman_active": true, "kinetic_energy": "F 100%", "motion": "stretches Y–F antisymmetrically"}, {"frequency_cm-1": 375, "symmetry": "Ag", "relative_intensity": null, "raman_active": true, "kinetic_energy": "F 100%", "motion": "stretches Y–F antisymmetrically"}, {"frequency_cm-1": 382, "symmetry": "Bu (⊥ b)", "relative_intensity": 45, "raman_active": false, "kinetic_energy": "F 74%, Y 26%", "motion": "stretches Y–F antisymmetrically"}, {"frequency_cm-1": 383, "symmetry": "Au (∥ b)", "relative_intensity": 96, "raman_active": false, "kinetic_energy": "F 74%, Y 26%", "motion": "stretches Y–F antisymmetrically"}, {"frequency_cm-1": 388, "symmetry": "Bu (⊥ b)", "relative_intensity": 100, "raman_active": false, "kinetic_energy": "F 75%, Y 25%", "motion": "stretches Y–F antisymmetrically"}, {"frequency_cm-1": 393, "symmetry": "Au (∥ b)", "relative_intensity": 8, "raman_active": false, "kinetic_energy": "F 74%, Y 26%", "motion": "stretches Y–F antisymmetrically"}, {"frequency_cm-1": 395, "symmetry": "Bu (⊥ b)", "relative_intensity": 60, "raman_active": false, "kinetic_energy": "F 73%, Y 26%", "motion": "stretches Y–F antisymmetrically"}, {"frequency_cm-1": 404, "symmetry": "Bg", "relative_intensity": null, "raman_active": true, "kinetic_energy": "F 100%", "motion": "stretches Y–F antisymmetrically"}, {"frequency_cm-1": 411, "symmetry": "Au (∥ b)", "relative_intensity": 0, "raman_active": false, "kinetic_energy": "F 69%, Y 31%", "motion": "stretches Y–F antisymmetrically"}, {"frequency_cm-1": 464, "symmetry": "Bg", "relative_intensity": null, "raman_active": true, "kinetic_energy": "F 100%", "motion": "stretches Y–F symmetrically"}, {"frequency_cm-1": 465, "symmetry": "Ag", "relative_intensity": null, "raman_active": true, "kinetic_energy": "F 100%", "motion": "stretches Y–F symmetrically"}]}, "structure": {"cell": {"a": 6.472, "b": 6.643, "c": 11.202, "beta": 124.93}, "sites": [["Rb", "4e", 0.2349, 0.0454, 0.7482], ["K", "2a", 0, 0, 0], ["Y", "2d", 0.5, 0, 0.5], ["F", "4e", 0.1891, 0.1864, 0.4582], ["F", "4e", 0.2633, 0.7349, 0.4456], ["F", "4e", 0.3643, 0.0376, 0.2735]], "relaxed_in": "r²SCAN", "starting_structure": "a calculated one from the Materials Project"}, "ground_state": {"method": "r²SCAN", "program": "dft", "energy_above_hull_meV_per_atom": 5, "magnetic_order": "none"}, "notes_on_the_results": {"notes": ["The second strongest line, at 383 cm⁻¹, is 96% as strong as the strongest, so a small error could make them change places.", "The Born charges, as means over directions and each element's atoms, are 1.20 for Rb, 1.20 for K, 3.37 for Y and −1.16 for F. A line's dipole needn't follow from the mean Born charges, since their principal values run from −1.65 to −0.86 for F."]}, "run_times": {"this_property": ["r²SCAN DFPT Γ-point phonons, permittivity and Born charges with their ground state (20 atoms, 24 k-points, further k-points of its own for the field's response): 46 s on 16 vCPUs (AMD EPYC)."]}}